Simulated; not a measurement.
{"formula": "GeO2N", "space_group": "Pm", "property": "band gap", "method": {"name": "HSE06, without phonons or spin–orbit coupling, but for the values that name the coupling", "program": "dft", "known_error": "In our tests on crystals other than halides to which it gave 4 to 6 eV, HSE06 missed 14 measured band gaps by 0.4 eV on average, nearly always too narrow, and 28 edges of absorption by as much, either way."}, "notes": ["Coordinates of k are in the reciprocal axes of the conventional cell."], "values": {"band_gap_eV": 5.47, "gap_type": "direct", "valence_top_at": "Γ", "conduction_bottom_at": "Γ", "least_direct_gap_eV": 5.47, "band_gap_with_spin_orbit_eV": 5.47}, "structure": {"cell": {"a": 4.896, "b": 2.972, "c": 8.047, "beta": 104.69}, "sites": [["Ge", "1a", 0, 0, 0], ["Ge", "1a", 0.3954, 0, 0.748], ["O", "1a", 0.0652, 0, 0.7953], ["O", "1a", 0.6303, 0, 0.9533], ["O", "1b", 0.1224, 0.5, 0.1113], ["O", "1b", 0.4326, 0.5, 0.6385], ["N", "1a", 0.6485, 0, 0.3488], ["N", "1a", 0.8746, 0, 0.4114]], "relaxed_in": "r²SCAN+rVV10", "starting_structure": "a calculated one from the Alexandria database"}, "ground_state": {"method": "r²SCAN+rVV10", "program": "dft", "energy_above_hull_meV_per_atom": 147, "band_gap_eV": 4.16, "magnetic_order": "none"}, "notes_on_the_results": {"notes": ["The valence bands are as high at the zone-boundary point k = (0, 0, 0.5), to within 0.01 eV.", "Spin–orbit coupling doesn't change the gap in r²SCAN on this structure, and so is taken not to change HSE06's."]}, "run_times": {"this_property": ["HSE06 single point with band energies (8 atoms, 50 k-points, bands at 4 k-points): 8 s on 16 vCPUs (AMD EPYC).", "r²SCAN single point, 2 runs (8 atoms): 7 s (80 k-points) and 13 s (336 k-points) on 4 vCPUs (AMD EPYC).", "r²SCAN single point with band energies, 2 runs (8 atoms, 80 k-points): 8 s (bands at 10 k-points) and 15 s (bands at 154 k-points) on 4 vCPUs (AMD EPYC).", "r²SCAN+SOC single point with band energies (8 atoms, 80 k-points, with a search for the band edges over many further k-points): 10 s on 16 vCPUs (AMD EPYC).", "Together these used 7.7 vCPU-minutes.", "Of these, the runs added for a study of the band edges with spin–orbit coupling (methods run: r²SCAN, r²SCAN+SOC) used 5.5 vCPU-minutes.", "A calculation may also rest on runs that weren't added for it."]}}